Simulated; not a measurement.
{"formula": "CsHg3F9", "space_group": "P6/mmm", "property": "plasma frequency and Fermi velocity", "method": {"name": "r²SCAN", "program": "The DFT code and BoltzTraP2 26.3.1", "known_error": "In our tests on 28 metals, its plasma frequencies missed the measured ones by 13% in the median and were mostly too high, most of all in the magnets Fe and FeSn, at 1.7 and 2.6 times the measured."}, "notes": ["BoltzTraP2 interpolated the bands from 176 irreducible k-points. The sums over the Fermi surface are at 300 K, without spin–orbit coupling. The plasma frequency is Drude's, unscreened. All electrons are taken to have one mean free path λ, which isn't calculated. Correlations that make electrons heavier are left out."], "caution": "The crystal's structure or ground state is in some doubt; see the notes after the results.", "values": {"plasma_frequency_eV": 2.83, "rms_fermi_velocity_1e5_m_per_s": 4.38, "resistivity_times_mean_free_path_1e-16_ohm_m2": 27.5, "lowest_plasma_frequency_eV": 2.42, "highest_plasma_frequency_eV": 3.49, "resistivity_times_mean_free_path_along_best_axis_1e-16_ohm_m2": 19.7, "resistivity_times_mean_free_path_along_worst_axis_1e-16_ohm_m2": 34.3}, "structure": {"cell": {"a": 8.21, "c": 4.295}, "sites": [["Cs", "1a", 0, 0, 0], ["Hg", "3g", 0.5, 0, 0.5], ["F", "3f", 0.5, 0, 0], ["F", "6m", 0.1953, 0.3906, 0.5]], "relaxed_in": "r²SCAN", "starting_structure": "a calculated one from the Alexandria database"}, "ground_state": {"method": "r²SCAN", "program": "dft", "energy_above_hull_meV_per_atom": 37, "magnetic_order": "none"}, "notes_on_the_results": {"notes": ["The plasma frequency is 2.42 eV in the ab plane and 3.49 along c, with a root mean square of 2.83. On their own k-mesh, these sums have 0.31 states per eV and atom at the Fermi level.", "The resistivity times λ is 34.3 × 10⁻¹⁶ Ω m² in the ab plane and 19.7 along c, with a harmonic mean of 27.5.", "The remaining notes are on the crystal's structure and ground state.", "By the formula's charges, there are holes on its Hg or its anions, which r²SCAN may spread too far. So the real crystal may have moments or a gap, as most other salts with such holes do in our calculations."]}, "run_times": {"this_property": ["r²SCAN single point with band energies (13 atoms, 225 k-points, bands at 42 k-points): 24 s on 4 vCPUs (Intel Xeon).", "r²SCAN single point with band energies, 4 runs (13 atoms, 225 k-points): from 7 s (bands at 80 k-points) to 13 s (bands at 320 k-points) on 16 vCPUs (AMD EPYC), summing to 42 s.", "BoltzTraP2, band interpolation and Boltzmann transport, 3 runs (13 atoms, 4 bands): from 3 s (42 irreducible k-points) to 4 s (176 irreducible k-points) on 4 vCPUs (AMD EPYC), summing to 11 s.", "Together these used 14 vCPU-minutes."]}}